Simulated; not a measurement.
{"formula": "K2WO4", "space_group": "C2/m", "property": "relaxed structure and ground state", "method": {"name": "optB88-vdW", "program": "VASP 6.6.1", "in_general": "The crystal is relaxed with density functional theory in VASP, a plane-wave PAW code, using optB88-vdW, a nonlocal van der Waals functional, with spin. DFT starts from a learned potential's guess (PET-MAD or PET-OMat) where that lies near the starting structure, and from the starting structure too where the guess goes far. A few collinear magnetic orders are tried wherever a moment survives, and the relaxation keeps the starting symmetry unless such an order lowers it. All this is at 0 K, for perfectly ordered crystals, without zero-point energy, spin–orbit coupling or a Hubbard U. VASP gives the energies, forces and stresses, and our own optimiser moves the atoms and the cell, with the stress corrected for the finite cutoff."}, "structure": {"cell": {"a": 12.349, "b": 6.072, "c": 7.527, "beta": 115.59}, "sites": [["K", "4i", 0.0083, 0, 0.2349], ["K", "4i", 0.3452, 0, 0.2531], ["W", "4i", 0.3241, 0, 0.774], ["O", "4i", 0.1655, 0, 0.6151], ["O", "4i", 0.4135, 0, 0.6383], ["O", "8j", 0.1423, 0.2592, 0.0732]], "relaxed_in": "optB88-vdW", "starting_structure": "a measured one from the Crystallography Open Database", "before_relaxation": {"space_group": "C2/m", "cell": {"a": 12.39, "b": 6.105, "c": 7.56, "beta": 115.96}, "sites": [["K", "4i", 0.01, 0, 0.235], ["K", "4i", 0.346, 0, 0.259], ["W", "4i", 0.3245, 0, 0.7725], ["O", "4i", 0.164, 0, 0.623], ["O", "4i", 0.416, 0, 0.649], ["O", "8j", 0.141, 0.261, 0.074]]}}, "values": {"volume_Å3_per_atom": 18.18, "density_g_per_cm3": 4.25, "formation_energy_eV_per_atom": -2.439, "band_gap_eV": 4.62, "least_direct_gap_eV": 4.82, "magnetic_order": "none"}, "measured": ["Measured at an unlisted temperature: a = 12.390 Å, b = 6.105 Å, c = 7.560 Å and β = 115.96° (Koster et al., Acta Crystallographica B 25, 1704, 1969; COD 2107025). The relaxed volume is 1.0% smaller. In the measured cell, the relaxed fractional coordinates put every atom within 0.08 Å of its measured place."], "notes_on_the_results": {"notes": ["Relaxed K₂WO₄: space group C2/m, 14 atoms in the primitive cell, 18.18 Å³ per atom, 4.25 g/cm³", "Neighbours: K1 has 8 O at 2.68 to 3.20 Å. K2 has 8 O at 2.65 to 3.21 Å. W has 4 O (2 at 1.79 and 2 at 1.80 Å) [WO₄ tetrahedron]. O1 has 1 W at 1.80 Å and 4 K (1 at 2.68, 1 at 2.82 and 2 at 3.21 Å). O2 has 1 W at 1.80 Å and 4 K (1 at 2.65, 1 at 2.73 and 2 at 3.20 Å). O3 has 1 W at 1.79 Å and 4 K at 2.76 to 2.92 Å. The shortest K–K distance is 3.45 Å and K–W 3.50 Å.", "Formation energy: −2.439 eV per atom, from bcc K (space group Im-3m), bcc W (space group Im-3m) and O₂ molecules.", "Magnetism: no moments survive from a start with parallel spins.", "Band gap (optB88-vdW): 4.62 eV, indirect, from the zone-boundary point k = (1, 0, −0.5) to Γ. The least direct gap is 4.82 eV, at Γ. Here k is in the reciprocal axes of the conventional cell."]}, "run_times": {"this_calculation": ["VASP, optB88-vdW single point, 2 runs (14 atoms): 2.3 min (72 k-points) and 12 min (3×3×3 k-mesh, spin-polarised, light settings) on 16 vCPUs (AMD EPYC).", "The learned potential PET-OMat, finite-difference Hessian to precondition DFT's relaxation (14 atoms): 12 s on 4 vCPUs (AMD EPYC).", "VASP, optB88-vdW relaxation (14 atoms, 3×3×3 k-mesh, 3 steps): 3.2 min on 16 vCPUs (AMD EPYC).", "VASP, optB88-vdW single point with band energies (14 atoms, 36 k-points, bands at 99 k-points): 3.5 min on 16 vCPUs (AMD EPYC).", "Together these used 5.7 vCPU-hours."]}}